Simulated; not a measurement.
{"formula": "KSrCoH6", "space_group": "F-43m", "property": "band gap", "method": {"name": "HSE06, without phonons or spin–orbit coupling, but for the values that name the coupling", "program": "dft", "known_error": "In our tests on eight compounds of Cr, Fe, Co or Ni without moments, HSE06's gap was always wider than the measured one, by 0.5 to 2.3 eV, about as much as it lay above plain r²SCAN's."}, "notes": ["If this gap lies between the filled and the empty d levels of Co, HSE06 may overstate it, since in pyrite it sets such levels over 1 eV farther apart than GW does (Zhang and Jiang, 2021, Front. Chem. 9, 747972)."], "structure": {"cell": {"a": 7.536}, "sites": [["K", "4a", 0, 0, 0], ["Sr", "4b", 0.5, 0.5, 0.5], ["Co", "4c", 0.25, 0.25, 0.25], ["H", "24g", 0.0448, 0.25, 0.25]], "relaxed_in": "r²SCAN", "starting_structure": "a calculated one, made by putting other elements into a structure from the Materials Project or the Crystallography Open Database and relaxing it with the learned potential PET-OMat"}, "values": {"band_gap_eV": 4.37, "gap_type": "indirect, but nearly direct", "valence_top_at": "Γ", "conduction_bottom_at": "X", "least_direct_gap_eV": 4.39, "least_direct_gap_at": "X", "band_gap_with_spin_orbit_eV": 4.31}, "ground_state": {"method": "r²SCAN", "program": "dft", "energy_above_hull_meV_per_atom": 0, "band_gap_eV": 2.4, "magnetic_order": "none"}, "notes_on_the_results": {"notes": ["The gap with spin–orbit coupling is HSE06's, less the 0.06 eV that the coupling takes from the gap in r²SCAN on this structure."]}, "run_times": {"this_property": ["HSE06 single point with band energies (9 atoms, 5×5×5 k-mesh, bands at 3 k-points): 10 s on 16 vCPUs (AMD EPYC).", "r²SCAN+SOC single point with band energies (9 atoms, 5×5×5 k-mesh, with a search for the band edges over many further k-points): 17 s on 16 vCPUs (Intel Xeon).", "Together these used 7.2 vCPU-minutes.", "Of these, the runs added for a study of the band edges with spin–orbit coupling (methods run: r²SCAN+SOC) used 4.5 vCPU-minutes.", "A calculation may also rest on runs that weren't added for it."]}}